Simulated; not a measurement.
{"formula": "Ag3GaAl6", "space_group": "P-3m1", "property": "orbital make-up of the electronic states", "method": {"name": "r²SCAN, with Löwdin's projections of the states", "program": "our DFT code", "known_error": "In our tests on 61 crystals, our DFT code and VASP agreed within 0.05 eV on a centre and 1 point on a share nine times in ten, but another choice of orbitals often changes a share by 10 to 60% of itself, and typically moves a centre by 0.1 eV, or by 0.3 for an early metal's d and 0.7 for a metal's p."}, "notes": ["Our DFT code projects the states on free atoms' orbitals, made orthogonal by Löwdin's method, and our own script averages over energy, so counts and shares are approximate.", "A shell's centre is the mean energy of the middle 80% of its filled states, over all its element's atoms, and its marks are the means around their 10% and 90% points. Its count includes its share of the bonds, so a formally empty shell has one too.", "Energies are from the Fermi level, and states are counted down to −12 eV, or −17 for Ga 4s, Ga 4p and Al 3p. A shell may have gaps between its marks, so its centre is a mean and needn't be a level. Weight in a distant band can pull a mark far out, and the centre too.", "Densities of states are of both spins, and are converged to about 5%, except beside narrow peaks and in dips. Those at the Fermi level are averaged over about 0.1 eV, so beside a steep edge they take in its tail.", "The rest of the states lies in shells that aren't named, such as most elements' outer s, or in no orbital, as between the atoms. Most metals' empty p shells aren't projected on, so their neighbours' counts and shares take in part of that weight."], "structure": {"cell": {"a": 2.917, "c": 22.348}, "sites": [["Ag", "1a", 0, 0, 0], ["Ag", "2c", 0, 0, 0.2966], ["Ga", "1b", 0, 0, 0.5], ["Al", "2d", "1/3", "2/3", 0.0985], ["Al", "2d", "1/3", "2/3", 0.3983], ["Al", "2d", "1/3", "2/3", 0.8021]], "relaxed_in": "r²SCAN", "starting_structure": "a calculated one from the Alexandria database"}, "values": {"filled_shells": {"Ag 4d": {"electrons_per_atom": 9.8, "centre_eV": -5.8, "lower_mark_eV": -7.0, "upper_mark_eV": -4.3}, "Ga 4s": {"electrons_per_atom": 1.2, "centre_eV": -5.31, "lower_mark_eV": -10.5, "upper_mark_eV": -0.8}, "Ga 4p": {"electrons_per_atom": 1.9, "centre_eV": -4.72, "lower_mark_eV": -9.5, "upper_mark_eV": -1.0}, "Al 3p": {"electrons_per_atom": 2.2, "centre_eV": -4.34, "lower_mark_eV": -8.6, "upper_mark_eV": -0.8}}, "states_at_the_fermi_level_per_eV_per_atom": 0.31, "mean_states_per_eV_per_atom_in_ranges_from_the_fermi_level": {"−1.5 to 0 eV": 0.32, "−0.3 to 0 eV": 0.29, "0 to 0.3 eV": 0.32, "0 to 1.5 eV": 0.33}, "shares_at_the_fermi_level_percent": {"Al 3p": 46, "Ga 4s": 5, "Ga 4p": 5, "Ag 4d": 5, "the rest": 38}, "states_at_the_fermi_level_per_eV_per_atom_of_its_element": {"Ag 4d": 0.053, "Ga 4s": 0.16, "Ga 4p": 0.16, "Al 3p": 0.24}}, "ground_state": {"method": "r²SCAN", "program": "our DFT code", "energy_above_hull_meV_per_atom": 44, "magnetic_order": "none"}, "notes_on_the_results": {"notes": ["Within 1.5 eV of the Fermi level the density of states, per eV and atom and averaged over about 0.1 eV, is highest (0.37) at +1.25 eV. Within 1.5 eV of the Fermi level it is lowest (0.28) at −1.40 eV."]}, "run_times": {"this_property": ["Our DFT code, r²SCAN single point with density of states (10 atoms, 588 k-points, 2,028-point k-mesh for the density of states): 13 s on 16 vCPUs (AMD EPYC)."]}}